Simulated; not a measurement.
{"formula": "FeRh2S4", "space_group": "Fd-3m", "property": "surface energy and band edges", "of": {"face": "(1 0 0)", "terminations": ["2 S, with 2 Rh at 0.11 Å beneath it as cut", "Fe, with 2 S at 1.13 Å beneath it as cut"]}, "method": {"name": "r²SCAN on a slab, with HSE06 for the band edges that are marked so", "program": "dft", "known_error": "Magnets with a gap are untested, and on ten faces of other crystals ionisation energies were on average 0.8 eV too low in r²SCAN and 0.4 eV off in HSE06, and up to 1.7 and 1.1 too low."}, "notes": ["The slab was started in the crystal's magnetic order, and no other was tried at the face.", "The band edges given are the crystal's own.", "The surface stress is rough: in our test on one face of a metal, it went from 0.8 to 1.9 N/m with the mesh and the thickness.", "The moments are sizes, for each element's outermost atoms, however deep those lie. Each is within a sphere whose radius is about 0.4 of its atom's shortest bond, so a change in that bond at the face changes the value by that alone.", "The cut breaks 8.2 Rh–S (2.38 Å) and 4.1 Fe–S (2.32 Å) bonds per nm², for the two new faces together.", "The slab's two sides differ, so its energy and stress are their means, and any pair of numbers is in the order of the terminations.", "The slab's atoms weren't shaken in DFT, so any distortion that orders the orbitals at the face may have been missed. In our tests with a U on six faces whose ions have a choice of orbitals, shaking lowered two surface energies, by 12 and 23%.", "The slab is bare and stoichiometric. A learned potential (PET-OMat) chose its cut and starting positions, from which r²SCAN relaxed it, with its middle held. A reconstruction may have been missed.", "The remaining notes are on the crystal's structure and ground state.", "r²SCAN's large moments can open a gap in a chalcogenide or pnictide of Fe, Co or Ni that is really a metal, as FeSe is, though a real gap may also be over twice as wide.", "r²SCAN can choose the wrong magnetic order, or give one to a crystal that really has none."], "caution": "Some of these results are doubtful; see the notes after them.", "values": {"mean_surface_energy_J_per_m2": 0.9, "ionisation_energy_eV": [5.64, 5.39], "electron_affinity_eV": [5.37, 5.12], "ionisation_energy_hse06_eV": [6.46, 6.38], "electron_affinity_hse06_eV": [4.96, 4.89], "work_function_eV": [5.43, 5.19], "mean_tensile_surface_stress_averaged_over_directions_N_per_m": -0.2, "outer_atoms_move_out_from_slab_middle_A": [{"S": -0.07}, {"Fe": -2.02}], "moment_within_spheres_of_topmost_atoms_μB": [{"Fe": 3.42}, {"Fe": 2.99}], "their_moment_within_spheres_in_the_crystal_μB": [{"Fe": 3.11}, {"Fe": 3.11}]}, "structure": {"origin_choice": 2, "cell": {"a": 9.891}, "sites": [["Fe", "8a", 0.125, 0.125, 0.125], ["Rh", "16d", 0.5, 0.5, 0.5], ["S", "32e", 0.2602, 0.2602, 0.2602]], "relaxed_in": "r²SCAN", "starting_structure": "a calculated one from the Materials Project", "slab": {"atoms": 70, "thickness_A": 24.8, "surface_cell": {"a": 6.99, "b": 6.99, "gamma": 89.7}}}, "ground_state": {"method": "r²SCAN", "program": "dft", "energy_above_hull_meV_per_atom": 0, "magnetic_order": "antiferromagnetic", "kind_of_order_is_decided_in_this_method": false}, "notes_on_the_results": {"notes": ["Relaxing forms new Fe–S bonds of 2.39 Å in place of severed ones.", "It moves Fe atoms by up to 2.0 Å, so the values are of a face that has rearranged, and may no longer end as it was cut.", "The slab has no gap. That may be because its faces have states of their own or charge passes between them, but also because its d or f electrons have filled other orbitals than in the crystal, so all its values are doubtful.", "HSE06 was run on a mesh that is coarse for a slab with no gap, so its band edges are less sure.", "The remaining notes are on the crystal's structure and ground state.", "Learned potentials relaxed some other structures of this formula and put them higher, and DFT didn't calculate them, so one may still be lower.", "The magnetic order is undecided, since the states that were compared may fill their orbitals differently.", "A distortion to a lower symmetry strains the crystal by up to 0.4% and shifts atoms by up to 0.01 Å, which is averaged out in the structure that is given."]}, "run_times": {"this_property": ["The learned potential PET-OMat, first guess at the structure, which DFT may not use (14 atoms): 6 s on 4 vCPUs (Intel Xeon).", "The learned potential PET-OMat, screening and relaxations of candidate slabs, 4 runs: from 1.9 min (at most 96 atoms, 1 face) to 5.2 min (at most 96 atoms, 7 faces) on 16 vCPUs, summing to 12 min.", "r²SCAN single point, 19 runs (spin-polarised): from 29 s (28 atoms, 9 k-points, cell with vacuum) to 11 min (70 atoms, 64 k-points, cell with vacuum) on 16 vCPUs, summing to 70 min.", "r²SCAN single point, 3 runs (14 atoms, spin-polarised): from 2.3 min to 3.8 min (both of those: 150 k-points) on 4 vCPUs (Intel Xeon), summing to 8.8 min.", "r²SCAN single point, 3 runs (spin-polarised, cell with vacuum): from 6.5 min (70 atoms, 48 k-points) to 18 min (84 atoms, 40 k-points) on 32 vCPUs (AMD EPYC), summing to 32 min.", "r²SCAN relaxation in a fixed cell, 12 runs (spin-polarised, cell with vacuum): from 69 s (28 atoms, 36 k-points, 4 steps) to 13 min (84 atoms, 18 k-points, 8 steps) on 16 vCPUs (AMD EPYC), summing to 66 min.", "HSE06 single point with band energies (14 atoms, 3×3×3 k-mesh, bands at 6 k-points, spin-polarised): 74 s on 16 vCPUs (AMD EPYC).", "r²SCAN single point with band energies, 2 runs (14 atoms, bands at 1 k-point, spin-polarised): 23 s (3×3×3 k-mesh) and 41 s (75 k-points) on 4 vCPUs (Intel Xeon).", "r²SCAN single point with band energies (70 atoms, 48 k-points, bands at 17 k-points, spin-polarised, cell with vacuum): 9.0 min on 32 vCPUs (AMD EPYC).", "HSE06 single point, with its SCF unconverged, 2 runs (42 atoms, 9 k-points, spin-polarised, cell with vacuum): 8.8 to 9.1 min each on 16 vCPUs (AMD EPYC).", "HSE06 single point, with its SCF unconverged (56 atoms, 6 k-points, spin-polarised, cell with vacuum): 7.1 min on 32 vCPUs (AMD EPYC).", "HSE06 single point, 2 runs (9 k-points, spin-polarised, cell with vacuum): 2.6 h (28 atoms) and 4.4 h (42 atoms) on 16 vCPUs (AMD EPYC).", "HSE06 single point, unfinished (56 atoms, 6 k-points, spin-polarised, cell with vacuum): 5.0 h on 32 vCPUs (AMD EPYC).", "HSE06 single point, unfinished (42 atoms, 9 k-points, spin-polarised, cell with vacuum): 5.0 h on 16 vCPUs (AMD EPYC).", "Together these used 423 vCPU-hours.", "These runs were for 4 cuts of its faces together."]}}